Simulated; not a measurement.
{"formula": "VWCo6", "space_group": "P-6m2", "property": "magnetic ground state among collinear orders", "method": {"name": "r²SCAN", "program": "dft", "known_error": "On metals of V to Ni other than oxides and halides in our tests, it told rightly whether a magnet has a net moment or is an antiferromagnet in 82 of 96, made strong magnets' net moments 14% too large on average, and gave moments to 13 of 22 that have no magnetic order. Its competing phases and elements may have used any of our builds. Put on one zero, their energies agreed within 0.13 meV per atom in nine of ten, but about one magnetic run in fifty ended in another state."}, "notes": ["The moments are spins alone, and a site's is that within a sphere whose radius is about 0.4 of its atom's shortest bond.", "A label such as Co1 counts that element's sites, in the structure's order.", "The values with spin–orbit coupling rest on a further run, with no atom moved and the spins started along c. All the others leave it out.", "Moments that are too large can reverse the polarisation's sign, as they do in iron.", "r²SCAN puts the magnetic metals Cr, Fe and Co too low in energy beside many of their compounds, so one that has been made can seem unstable, most of all where that element is among its competing phases.", "In our tests r²SCAN made most magnetic metals' net moments too large, a few by over half. A weak moment can be several times too large, and even a large one may not be real."], "caution": "Some of these results are doubtful; see the notes after them.", "values": {"magnetic_order": "ferrimagnetic", "kind_of_order_is_decided_in_this_method": true, "net_moment_μB_per_formula_unit": 2.9, "magnetisation_T": 0.38, "site_moments_μB": {"V": -0.99, "W": -0.3, "Co1": 0.78, "Co2": 0.87}, "spin_polarisation_at_fermi_level_percent": -46, "with_spin_orbit": {"sizes_of_spin_moments_μB": {"V": 0.99, "W": 0.3, "Co": 0.82}, "net_spin_moment_μB_per_formula_unit": 2.9}, "without_it_on_the_same_k_points": {"sizes_of_spin_moments_μB": {"V": 0.99, "W": 0.3, "Co": 0.82}, "net_spin_moment_μB_per_formula_unit": 2.88}, "list_of_orders": [{"order": "the ground state's order (spins opposed in none of the Co1–Co1 pairs at 2.44 Å, none of the Co1–Co2 pairs at 2.47 Å and all of the Co2–V pairs at 2.50 Å)", "energy_meV_per_magnetic_atom": 0}, {"order": "spins opposed in 2/3 of the Co1–Co1 pairs at 2.44 Å, 1/3 of the Co1–Co2 pairs at 2.47 Å and all of the Co2–V pairs at 2.50 Å (0.4 μB on V)", "energy_meV_per_magnetic_atom": 13.9}, {"order": "spins opposed in none of the Co1–Co1 pairs at 2.44 Å, half of the Co1–Co2 pairs at 2.47 Å and half of the Co2–V pairs at 2.50 Å (0.4 μB on V)", "energy_meV_per_magnetic_atom": 36}]}, "structure": {"cell": {"a": 5.027, "c": 4.042}, "sites": [["V", "1a", 0, 0, 0], ["W", "1d", "1/3", "2/3", 0.5], ["Co", "3j", 0.505, 0.495, 0], ["Co", "3k", 0.8308, 0.1692, 0.5]], "relaxed_in": "r²SCAN", "starting_structure": "a calculated one, made by putting other elements into a structure from the Materials Project or the Crystallography Open Database and relaxing it with the learned potential PET-OMat"}, "ground_state": {"method": "r²SCAN", "program": "dft", "energy_above_hull_meV_per_atom": 74}, "notes_on_the_results": {"notes": ["By their coarse meshes of k-points, the list's energies can be several meV off.", "The polarisation is averaged over about 0.1 eV, and is negative since it favours the minority spin.", "Spins are parallel out to 2.47 Å, and opposed in all of the Co2–V pairs at 2.50 Å and in all of the Co1–V pairs at 2.51 Å.", "This is the lowest state found from 26 collinear starts. The list's distances and energies, per V or Co atom, are from rougher runs with fewer k-points, on the structure relaxed from parallel spins. Some spins of a parallel start turned over by themselves, so there is no relaxed parallel state to compare with. The list leaves out further states, from +43 up."]}}